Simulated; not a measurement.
{"material": "amorphous SiO₂/largely crystalline HfO₂ with an oxide layer of 75% Ac and 25% Y", "family": "dipole layers between amorphous silica and largely crystalline hafnia", "design": {"dopant": "Y", "codopant": "Ac", "share": 75}, "added_cations_1e14_per_cm2": {"Ac": 5.44, "Y": 1.81}, "method": "Learned potentials made this structure. NEP89 quenched the two films, and PET-MAD relaxed them, and then, with every mass set to 25 u, melted the middle of the stack at 5000 K, held it at 3200 K for 4.5 ps, cooled it to 1400 K in 9 ps and then to 100 K, and relaxed it. r²SCAN at 500 eV (PAW, Γ point, dipole correction) then relaxed it for up to 12 steps, towards 0.12 eV/Å. Atoms tagged 0 stayed where the potentials put them, and those tagged 2 moved as one body. The undoped stacks' and crystalline oxides' values were calculated beforehand in the DFT code, with the same PAW files. A threshold shift is the vacuum step of a blank, which is the same stack with a layer of HfO₂, less this stack's.", "check_against_measurements": "This method missed its check: for six elements, differences between mean shifts were 0.32 V off, where 0.25 was allowed and predicting no change gives 0.44. That supports a large change's direction, and not its size. The other quantities are unchecked. No measured shift was compared for Ac. Measured with Y alone, in other stacks: −0.14 V for 0.1 nm of its oxide, and −0.22 V for 0.7 nm (Zheng et al., IEEE Transactions on Electron Devices, 2022).", "limits": "There is no silicon channel, gate metal or fixed charge, and the layer was put at the interface by hand. The potentials have no explicit long-range electrostatics. PET-MAD's energies favour large dipoles more than r²SCAN's do, so it probably exaggerates differences between layers. The slab's free faces can set its gap. The melt's height is fixed by an assumed volume for each oxide, which the added thickness mostly repeats.", "note": "This is one small glass. Its step scatters from glass to glass by 0.6 to 1.2 V, depending on the layer, so only the mean of many is a prediction. A state's shares are as the DFT code divides it among the atoms, and another division would give other shares.", "zero_of_the_shifts": "The blank only adds HfO₂ to HfO₂, which should shift nothing, yet its vacuum step lies 0.26 ± 0.05 V from that of the stack with no layer, for an unknown cause. So the zero of these shifts is unsure by about that much, and those from the blank were mostly more negative than the measured ones.", "threshold_shift_of_all_cells_V": {"mean": -0.555, "standard_error": 0.07, "cells": 128, "mean_from_the_stack_with_no_layer": -0.291}, "r2SCAN": {"vacuum_step_hafnia_less_silica_eV": -1.602, "slab_gap_eV": 3.829, "highest_filled_state_shares": {"O": 0.92, "Si": 0.01, "Hf": 0.01, "Ac": 0.05, "Y": 0.01}, "lowest_empty_state_shares": {"O": 0.44, "Si": 0.0, "Hf": 0.55, "Ac": 0.01, "Y": 0.0}, "threshold_shift_V": -0.397, "largest_force_left_eV_per_angstrom": 0.1, "dopants": {"Ac": {"effective_coordination_number": 5.78, "oxygen_bond_angstrom": 2.581, "share_of_its_oxygens_on_Si": 0.3, "share_of_its_oxygens_on_Hf": 0.67}, "Y": {"effective_coordination_number": 5.02, "oxygen_bond_angstrom": 2.211, "share_of_its_oxygens_on_Si": 0.55, "share_of_its_oxygens_on_Hf": 0.36}}, "Si_O_Si_bridges": 42, "oxygens_on_one_Si": 12, "O_O_bonds": 0}, "HSE06_on_that_structure": {"vacuum_step_hafnia_less_silica_eV": -1.732, "slab_gap_eV": 4.835}, "structure_from_the_learned_potentials": {"cell_angstrom": [10.5, 10.5, 29.0], "elements": "O O O O Si O O Si O O O Si O O Si O O Si O O O O O O O O O O Si O Si O Si O O Si O Si O O O O Si O Si O O Si O O Si Si Si O O Si O O O O O Si Si O Si Si O Si Si Si O O O O O O O O O O O Hf Hf O Hf Hf O O O O O O O O O O O O O Hf O Hf O Hf O O O Hf O O O O Hf O O O O O Hf O Hf O Hf Hf Hf Hf Hf Hf Hf Hf O O O Hf Hf O O Hf O O O Hf O Hf Ac Y O O O Ac O O O O Ac O O Ac Ac Ac O Y O O", "tags": "10111101010011110011001101001001100010001001010101010111000000010100100111211111222121211122212122222212121112221111221211211111212212222222111211111111111111111111", "positions_angstrom": [[1.018, 1.732, 9.884], [8.316, 8.392, 5.266], [4.799, 3.59, 11.553], [0.821, 0.439, 12.322], [1.08, 1.834, 11.495], [7.794, 2.592, 11.669], [6.318, 6.711, 5.087], [4.081, 2.146, 11.43], [1.421, 1.264, 5.341], [6.542, 0.531, 9.974], [6.534, 1.057, 5.766], [5.37, 5.598, 5.779], [4.298, 9.504, 10.052], [4.227, 5.295, 9.577], [9.736, 10.387, 12.513], [10.44, 2.859, 12.04], [9.181, 1.003, 5.407], [1.27, 0.757, 8.638], [8.998, 0.696, 13.7], [9.074, 0.277, 11.057], [0.269, 9.429, 5.542], [5.67, 9.144, 5.574], [7.632, 7.096, 12.396], [3.186, 7.556, 8.65], [2.613, 5.385, 7.382], [8.963, 6.176, 9.931], [7.86, 4.992, 7.943], [8.038, 2.604, 7.124], [5.004, 5.129, 11.015], [3.978, 0.631, 5.542], [2.709, 4.539, 5.998], [9.81, 8.806, 12.708], [2.842, 8.71, 9.74], [3.137, 3.019, 6.295], [5.168, 0.045, 7.839], [8.206, 8.943, 8.166], [1.648, 9.766, 9.314], [0.126, 0.5, 5.925], [1.202, 4.577, 5.406], [2.591, 0.856, 7.711], [2.519, 2.488, 11.857], [9.595, 8.329, 7.588], [6.825, 8.054, 5.848], [2.56, 8.07, 11.174], [2.78, 1.459, 6.21], [4.179, 1.599, 9.903], [8.992, 4.563, 5.604], [7.991, 6.016, 11.282], [10.44, 6.802, 5.613], [4.667, 1.156, 12.53], [10.389, 5.257, 6.086], [8.446, 4.517, 17.194], [3.793, 6.082, 8.223], [9.922, 3.764, 17.228], [9.408, 3.645, 9.744], [7.639, 10.086, 10.722], [3.939, 5.173, 5.11], [8.042, 10.459, 7.601], [7.034, 8.044, 7.477], [0.086, 0.824, 7.537], [4.993, 6.322, 7.18], [9.786, 8.22, 5.972], [7.77, 4.099, 6.594], [7.983, 8.846, 9.749], [9.235, 4.966, 8.813], [5.042, 0.308, 9.403], [6.305, 4.276, 5.935], [5.329, 0.082, 6.216], [9.065, 3.448, 11.322], [7.97, 1.132, 6.489], [10.423, 5.112, 7.721], [8.365, 5.109, 15.693], [5.363, 5.318, 18.262], [6.91, 2.621, 14.733], [6.004, 7.118, 23.859], [10.347, 7.005, 20.232], [2.308, 3.448, 18.364], [7.07, 3.799, 20.209], [4.411, 10.489, 20.262], [2.451, 6.096, 18.927], [8.767, 1.867, 22.096], [2.047, 8.864, 23.485], [4.633, 0.115, 22.386], [7.292, 10.477, 19.415], [9.88, 3.617, 22.386], [6.487, 5.703, 19.792], [6.045, 5.361, 21.903], [8.204, 5.579, 18.394], [4.923, 7.164, 20.316], [7.289, 0.74, 16.812], [8.446, 7.113, 23.911], [3.194, 0.114, 23.909], [3.518, 5.365, 22.097], [9.134, 1.694, 19.079], [0.753, 7.116, 23.857], [1.898, 0.942, 18.99], [6.004, 3.614, 23.86], [0.796, 8.863, 21.9], [3.195, 3.614, 23.913], [2.046, 5.364, 23.485], [8.446, 0.114, 23.909], [7.299, 8.863, 23.486], [5.21, 8.848, 17.943], [2.047, 1.862, 23.485], [10.164, 9.271, 18.829], [0.795, 5.365, 21.899], [2.298, 8.761, 17.16], [1.442, 7.3, 16.085], [0.271, 3.667, 20.071], [3.517, 1.866, 22.096], [8.769, 8.864, 22.096], [8.766, 5.366, 22.095], [3.634, 4.836, 17.578], [3.126, 9.001, 13.982], [10.351, 6.832, 17.082], [1.484, 2.684, 14.77], [8.445, 3.616, 23.912], [6.045, 1.856, 21.903], [5.971, 8.974, 19.772], [0.794, 1.856, 21.901], [5.835, 2.281, 16.317], [4.882, 0.528, 15.79], [7.297, 1.863, 23.487], [9.247, 7.41, 18.689], [8.96, 0.005, 17.838], [1.952, 4.741, 20.224], [0.432, 2.446, 18.445], [7.136, 2.127, 19.31], [4.632, 3.616, 22.389], [3.589, 1.757, 19.629], [3.195, 7.114, 23.91], [6.045, 8.862, 21.902], [7.447, 7.553, 19.715], [9.883, 0.115, 22.384], [7.298, 5.364, 23.487], [3.517, 8.864, 22.096], [0.754, 3.616, 23.855], [4.632, 7.116, 22.386], [6.005, 0.116, 23.858], [0.754, 0.115, 23.857], [5.201, 2.018, 18.462], [6.196, 9.535, 16.428], [3.705, 3.646, 20.393], [9.883, 7.115, 22.384], [9.659, 2.788, 14.87], [6.798, 1.385, 13.023], [6.574, 5.404, 10.727], [6.942, 9.784, 12.135], [10.394, 1.064, 16.832], [1.995, 8.654, 19.518], [4.261, 3.541, 16.082], [6.379, 8.434, 14.788], [7.359, 3.28, 17.487], [1.24, 6.277, 14.132], [2.294, 0.116, 15.546], [0.609, 8.789, 15.033], [4.416, 6.004, 12.238], [2.884, 4.41, 14.094], [5.023, 8.353, 12.681], [8.611, 7.44, 14.64], [8.882, 4.873, 12.103], [1.379, 8.124, 12.967], [2.979, 5.896, 16.073], [8.129, 8.748, 17.023]]}, "structure_after_r2SCAN": {"cell_angstrom": [10.5, 10.5, 29.0], "elements": "O O O O Si O O Si O O O Si O O Si O O Si O O O O O O O O O O Si O Si O Si O O Si O Si O O O O Si O Si O O Si O O Si Si Si O O Si O O O O O Si Si O Si Si O Si Si Si O O O O O O O O O O O Hf Hf O Hf Hf O O O O O O O O O O O O O Hf O Hf O Hf O O O Hf O O O O Hf O O O O O Hf O Hf O Hf Hf Hf Hf Hf Hf Hf Hf O O O Hf Hf O O Hf O O O Hf O Hf Ac Y O O O Ac O O O O Ac O O Ac Ac Ac O Y O O", "tags": "10111101010011110011001101001001100010001001010101010111000000010100100111211111222121211122212122222212121112221111221211211111212212222222111211111111111111111111", "positions_angstrom": [[1.03, 1.792, 9.826], [8.316, 8.392, 5.266], [4.904, 3.626, 11.503], [0.919, 0.537, 12.257], [1.125, 1.948, 11.43], [7.759, 2.516, 11.62], [6.318, 6.711, 5.087], [4.116, 2.218, 11.407], [1.421, 1.264, 5.341], [6.602, 0.626, 9.874], [6.534, 1.057, 5.766], [5.37, 5.598, 5.779], [4.372, 9.533, 10.034], [4.228, 5.308, 9.574], [9.802, 10.506, 12.434], [10.432, 2.897, 11.982], [9.181, 1.003, 5.407], [1.27, 0.757, 8.638], [9.063, 0.797, 13.624], [9.188, 0.357, 10.945], [0.269, 9.429, 5.542], [5.67, 9.144, 5.574], [7.721, 7.161, 12.352], [3.228, 7.591, 8.579], [2.613, 5.385, 7.382], [9.018, 6.193, 9.905], [7.86, 4.992, 7.943], [8.038, 2.604, 7.124], [5.08, 5.159, 10.966], [3.978, 0.631, 5.542], [2.709, 4.539, 5.998], [9.926, 8.924, 12.599], [2.932, 8.729, 9.702], [3.137, 3.019, 6.295], [5.168, 0.045, 7.839], [8.206, 8.943, 8.166], [1.699, 9.788, 9.341], [0.126, 0.5, 5.925], [1.202, 4.577, 5.406], [2.591, 0.856, 7.711], [2.553, 2.634, 11.73], [9.595, 8.329, 7.588], [6.825, 8.054, 5.848], [2.701, 8.022, 11.104], [2.78, 1.459, 6.21], [4.211, 1.627, 9.896], [8.992, 4.563, 5.604], [8.044, 6.052, 11.258], [10.44, 6.802, 5.613], [4.64, 1.256, 12.568], [10.389, 5.257, 6.086], [9.035, 4.881, 17.057], [3.793, 6.082, 8.223], [10.505, 4.152, 17.113], [9.362, 3.627, 9.713], [7.707, 10.237, 10.662], [3.939, 5.173, 5.11], [8.042, 10.459, 7.601], [7.034, 8.044, 7.477], [0.086, 0.824, 7.537], [4.993, 6.322, 7.18], [9.786, 8.22, 5.972], [7.77, 4.099, 6.594], [7.994, 8.92, 9.75], [9.235, 4.966, 8.813], [5.088, 0.351, 9.395], [6.305, 4.276, 5.935], [5.329, 0.082, 6.216], [9.004, 3.415, 11.289], [7.97, 1.132, 6.489], [10.423, 5.112, 7.721], [8.891, 5.369, 15.537], [5.921, 5.76, 18.0], [7.295, 3.029, 14.548], [6.686, 7.571, 23.679], [10.974, 7.421, 20.068], [2.874, 3.916, 18.22], [7.626, 4.245, 20.01], [5.06, 10.952, 20.113], [3.076, 6.544, 18.754], [9.449, 2.32, 21.916], [2.729, 9.317, 23.305], [5.315, 0.568, 22.206], [7.887, 10.899, 19.246], [10.563, 4.07, 22.206], [7.048, 6.129, 19.545], [6.727, 5.815, 21.723], [8.777, 5.99, 18.207], [5.54, 7.598, 20.138], [7.909, 1.166, 16.598], [9.128, 7.566, 23.731], [3.877, 0.568, 23.729], [4.2, 5.818, 21.917], [9.72, 2.105, 18.95], [1.436, 7.57, 23.677], [2.52, 1.378, 18.864], [6.686, 4.067, 23.68], [1.479, 9.316, 21.72], [3.877, 4.067, 23.733], [2.728, 5.817, 23.305], [9.128, 0.567, 23.729], [7.981, 9.317, 23.306], [5.737, 9.336, 17.813], [2.729, 2.316, 23.305], [10.724, 9.682, 18.704], [1.477, 5.818, 21.719], [2.788, 9.262, 16.939], [1.961, 7.832, 15.805], [0.864, 4.095, 19.943], [4.2, 2.319, 21.916], [9.451, 9.317, 21.916], [9.448, 5.819, 21.915], [4.159, 5.309, 17.336], [3.376, 9.009, 14.005], [10.939, 7.266, 16.913], [1.784, 2.866, 14.532], [9.128, 4.069, 23.732], [6.727, 2.31, 21.723], [6.581, 9.394, 19.597], [1.476, 2.309, 21.721], [6.333, 2.712, 16.187], [5.55, 0.95, 15.469], [7.98, 2.316, 23.307], [9.861, 7.816, 18.523], [9.52, 0.396, 17.701], [2.565, 5.178, 20.019], [1.008, 2.852, 18.306], [7.726, 2.549, 19.16], [5.314, 4.069, 22.209], [4.193, 2.203, 19.488], [3.877, 7.567, 23.73], [6.728, 9.316, 21.722], [8.039, 7.961, 19.529], [10.565, 0.569, 22.204], [7.98, 5.818, 23.307], [4.2, 9.318, 21.916], [1.437, 4.07, 23.675], [5.315, 7.57, 22.206], [6.687, 0.569, 23.678], [1.436, 0.568, 23.677], [5.792, 2.402, 18.307], [6.77, 9.934, 16.291], [4.34, 4.097, 20.224], [10.565, 7.568, 22.204], [9.886, 2.906, 14.801], [6.794, 1.454, 13.165], [6.624, 5.486, 10.645], [7.023, 9.964, 12.081], [10.972, 1.443, 16.74], [2.634, 9.133, 19.274], [4.696, 3.888, 15.939], [6.785, 8.734, 14.754], [7.944, 3.648, 17.338], [1.423, 6.678, 14.023], [2.726, 0.577, 15.246], [0.898, 9.286, 14.884], [4.526, 6.024, 12.209], [3.056, 4.763, 13.946], [5.334, 8.326, 12.73], [9.049, 7.659, 14.604], [8.838, 4.845, 12.056], [1.573, 8.484, 12.82], [3.435, 6.333, 15.843], [8.652, 9.131, 16.927]]}, "run_times": ["melt and quench of 2 cells with the learned potential PET-MAD, 64 runs (164 atoms): 2,298 to 8,428 s each on 4 vCPUs (AMD EPYC, Intel Xeon).", "r²SCAN relaxation, 128 runs (164 atoms): 363 to 3,059 s each on 16 vCPUs (AMD EPYC, Intel Xeon).", "HSE06 single point, 4 runs (164 atoms): 1,008 to 1,417 s each on 16 vCPUs (AMD EPYC, Intel Xeon)."]}